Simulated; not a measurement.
{"formula": "TiHg2Cd", "space_group": "P4/mmm", "property": "relaxed structure and formation energy", "method": {"name": "r²SCAN", "program": "our DFT code", "known_error": "On alloys and other crystals with few anions or none in our tests, it missed measured formation enthalpies by 0.05 eV per atom and volumes by 1.5% on average. Its competing phases and elements may have used one too. Put on one zero, their energies agreed within 0.13 meV per atom in nine of ten, but about one magnetic run in fifty ended in another state."}, "notes": ["A learned potential took the relaxation's first steps, and DFT finished it. No distortion of lower symmetry was looked for, except any that an order of spins or orbitals brings, so the crystal may be unstable against one.", "The values with spin–orbit coupling rest on a further run, with no atom moved and the spins started along c. All the others leave it out. In our tests on six compounds, our DFT code and VASP differed by 0.01 eV per atom on average in the coupling's effect on the formation energy.", "The hull is built from a list of measured and predicted phases of these elements, in the same method. Most of those were relaxed by a learned potential and then loosely by DFT, which in a few left the potential's cell as it was.", "In our tests the cohesive energies of 22 transition metals missed by 0.4 eV per atom on average, and a compound carries its elements' errors in proportion.", "The states at the Fermi level are averaged over about 0.1 eV.", "Our list of phases has no other structure of this formula, so none was compared.", "r²SCAN can give a metal moments that are too large, or that the real one lacks, and can choose the wrong order."], "values": {"formation_energy_eV_per_atom": -0.003, "energy_above_hull_meV_per_atom": 60, "cohesive_energy_eV_per_atom": 1.67, "band_gap_eV": 0.0, "states_at_fermi_level_per_eV_per_atom": 0.53, "unenhanced_sommerfeld_coefficient_mJ_per_K2_per_mol_of_atoms": 1.26, "density_g_per_cm3": 11.59, "volume_Å3_per_atom": 20.11, "magnetic_order": "ferromagnetic", "kind_of_order_is_decided_in_this_method": true, "net_moment_μB_per_formula_unit": 1.55, "formation_energy_with_spin_orbit_eV_per_atom": -0.052, "band_gap_with_spin_orbit_eV": 0.0, "states_at_fermi_level_with_spin_orbit_per_eV_per_atom": 0.54, "dimensions_of_bonding": 3, "is_polar": false, "nearest_neighbours_Å": {"Hg–Cd": 3.02, "Ti–Hg": 3.02}, "neighbours": {"Ti": "8 Hg at 3.02 Å and 4 Cd at 3.12 Å [cuboctahedron]", "Hg": "4 Ti at 3.02 Å, 4 Cd at 3.02 Å and 4 Hg at 3.12 Å [cuboctahedron]", "Cd": "8 Hg at 3.02 Å and 4 Ti at 3.12 Å [cuboctahedron]"}, "lowest_mixture_of_other_formulas": [{"formula": "TiHg", "space_group": "P4/mmm", "share_of_atoms": 0.5, "formation_energy_eV_per_atom": -0.124, "structure_is_from": "the Materials Project"}, {"formula": "HgCd2", "space_group": "I4/mmm", "share_of_atoms": 0.375, "formation_energy_eV_per_atom": -0.003, "structure_is_from": "the Materials Project"}, {"formula": "Hg", "share_of_atoms": 0.125}], "energy_above_that_mixture_meV_per_atom": 60}, "structure": {"cell": {"a": 4.413, "c": 4.13}, "sites": [["Ti", "1a", 0, 0, 0], ["Hg", "2e", 0, 0.5, 0.5], ["Cd", "1c", 0.5, 0.5, 0]], "relaxed_in": "r²SCAN", "before_relaxation": {"source": "a calculated one from the Materials Project", "space_group": "P4/mmm", "cell": {"a": 4.468, "c": 4.147}, "sites": [["Ti", "1a", 0, 0, 0], ["Hg", "2e", 0, 0.5, 0.5], ["Cd", "1c", 0.5, 0.5, 0]]}}, "notes_on_the_results": {"notes": ["The formation energy is relative to ω-Ti (lower in r²SCAN than its usual form), solid Hg and hcp Cd.", "The relaxed crystal is itself among the listed phases, one from the Materials Project, and the Materials Project or the COD lists a sample in its space group."]}, "run_times": {"relaxation_and_ground_state": ["Our DFT code, r²SCAN single point, 11 runs: from 7 s (4 atoms, 108 k-points, spin-polarised) to 16 s (8 atoms, 384 k-points, spin-polarised, light settings) on 4 vCPUs (AMD EPYC), summing to 2.2 min.", "Our DFT code, r²SCAN single point, 2 runs (spin-polarised): 10 s (16 atoms, 160 k-points, light settings) and 27 s (8 atoms, 1,280 k-points) on 16 vCPUs (AMD EPYC).", "Our DFT code, r²SCAN relaxation (4 atoms, 490 k-points, spin-polarised, 6 steps): 17 s on 4 vCPUs (AMD EPYC).", "Our DFT code, r²SCAN relaxation, 2 runs (spin-polarised, 6 steps): 19 s (4 atoms, 2,560 k-points) and 35 s (8 atoms, 1,280 k-points) on 16 vCPUs (AMD EPYC).", "Our DFT code, r²SCAN single point with band energies (4 atoms, 2,560 k-points, bands at 258 k-points, spin-polarised): 14 s on 16 vCPUs (AMD EPYC).", "Our DFT code, r²SCAN single point with density of states (4 atoms, 2,000 k-points, spin-polarised): 12 s on 16 vCPUs (AMD EPYC).", "Our DFT code, r²SCAN+SOC single point with density of states (4 atoms, 2,000 k-points): 96 s on 16 vCPUs (AMD EPYC).", "Together these used 67 vCPU-minutes."]}}